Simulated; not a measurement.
{"formula": "C7H6BNO3", "space_group": "P2_1/c", "property": "orbital make-up of the electronic states", "method": {"name": "r²SCAN+rVV10, with Löwdin's projections of the states", "program": "our DFT code", "known_error": "In our tests on 61 crystals, our DFT code and VASP agreed within 0.05 eV on a centre and 1 point on a share nine times in ten, but another choice of orbitals often changes a share by 10 to 60% of itself, and typically moves a centre by 0.1 eV, or by 0.3 for an early metal's d and 0.7 for a metal's p."}, "notes": ["Our DFT code projects the states on free atoms' orbitals, made orthogonal by Löwdin's method, and our own script averages over energy, so counts and shares are approximate.", "A shell's centre is the mean energy of the middle 80% of its filled states, over all its element's atoms, and its marks are the means around their 10% and 90% points. Its count includes its share of the bonds, so a formally empty shell has one too.", "Energies are from the valence-band top, and states are counted down to −12 eV. A shell may have gaps between its marks, so its centre is a mean and needn't be a level. Weight in a distant band can pull a mark far out, and the centre too.", "The shares of the highest filled and the lowest empty state are means over any states that are degenerate with them. Those within 0.3 eV can differ, since a flatter band nearby can outweigh that state.", "The rest of the states lies in shells that aren't named, such as most elements' outer s, or in no orbital, as between the atoms.", "The remaining notes are on the crystal's structure and ground state.", "In a crystal of molecules, the gap in r²SCAN+rVV10 was typically 35 to 45% narrower than by G₀W₀ in our tests."], "caution": "Some of these results are doubtful; see the notes after them.", "structure": {"cell": {"a": 8.817, "b": 6.277, "c": 12.893, "beta": 109.52}, "sites": [["C", "4e", 0.0713, 0.0873, 0.3881], ["C", "4e", 0.1231, 0.0392, 0.2997], ["C", "4e", 0.1236, 0.2283, 0.949], ["C", "4e", 0.2231, 0.1784, 0.2696], ["C", "4e", 0.2265, 0.0872, 0.9213], ["C", "4e", 0.273, 0.1345, 0.8297], ["C", "4e", 0.3707, 0.5195, 0.2946], ["H", "4e", -0.0114, 0.5194, 0.9084], ["H", "4e", 0.0845, 0.6069, 0.7537], ["H", "4e", 0.083, 0.1901, 0.0174], ["H", "4e", 0.2629, 0.1417, 0.2007], ["H", "4e", 0.3232, 0.7017, 0.1193], ["H", "4e", 0.4933, 0.6943, 0.8344], ["B", "4e", 0.2963, 0.6147, 0.488], ["O", "4e", 0.2667, 0.6706, 0.5801], ["O", "4e", 0.3997, 0.7419, 0.4536], ["O", "4e", 0.4013, 0.5016, 0.2062], ["N", "4e", 0.4271, 0.6903, 0.3572]], "relaxed_in": "r²SCAN+rVV10", "starting_structure": "a measured one from the Crystallography Open Database"}, "values": {"filled_shells": {"C 2p": {"electrons_per_atom": 2.8, "centre_eV": -4.34, "lower_mark_eV": -9.2, "upper_mark_eV": -0.7}, "H 1s": {"electrons_per_atom": 0.6, "centre_eV": -5.85, "lower_mark_eV": -9.6, "upper_mark_eV": -2.5}, "B 2p": {"electrons_per_atom": 1.3, "centre_eV": -4.96, "lower_mark_eV": -9.2, "upper_mark_eV": -1.9}, "O 2p": {"electrons_per_atom": 4.7, "centre_eV": -3.83, "lower_mark_eV": -8.4, "upper_mark_eV": -0.6}, "N 2p": {"electrons_per_atom": 3.4, "centre_eV": -5.75, "lower_mark_eV": -10.7, "upper_mark_eV": -0.1}}, "shares_within_0.3_eV_of_the_valence_band_top_percent": {"O 2p": 50, "N 2p": 35, "C 2p": 13, "B 2p": 2, "the rest": 1}, "shares_within_0.3_eV_of_the_conduction_band_bottom_percent": {"C 2p": 73, "O 2p": 10, "N 2p": 10, "B 2p": 2, "H 1s": 1, "the rest": 4}, "shares_of_the_highest_filled_state_percent": {"O 2p": 49, "N 2p": 34, "C 2p": 14, "B 2p": 2, "the rest": 1}, "shares_of_the_lowest_empty_state_percent": {"C 2p": 74, "O 2p": 10, "N 2p": 9, "B 2p": 2, "H 1s": 1, "the rest": 5}}, "ground_state": {"method": "r²SCAN+rVV10", "program": "our DFT code", "energy_above_hull_meV_per_atom": 315, "magnetic_order": "none"}, "notes_on_the_results": {"notes": ["What a shell has below the lowest energy that is counted, as in the 2s bands of N, O and F, is left out, so its count can be short. That limit may run through a band here, so the marks and centres of N 2p may depend on it."]}, "run_times": {"this_property": ["Our DFT code, r²SCAN+rVV10 single point with density of states (72 atoms, 36 k-points, 315-point k-mesh for the density of states): 1.7 min on 16 vCPUs (AMD EPYC)."]}}